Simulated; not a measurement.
{"formula": "C14H18Cl2CrN2", "space_group": "P-1", "property": "refractive index and optical absorption", "method": {"name": "r²SCAN+rVV10 by independent particles, moved to HSE06's gap, without excitons, local fields, phonons or spin–orbit coupling", "program": "dft", "known_error": "We have no test on magnets, and in our tests on 54 other crystals with direct gaps over 1.2 eV, it missed the refractive index measured below the gap by 3% on average."}, "notes": ["In a magnet one shift for all transitions is crude, and those within an ion's own shell, which colour many such crystals, are missing.", "The onsets share the error of HSE06's gap. In our tests on 44 magnetic insulators of 3d metals, HSE06 missed the measured gap, mostly an edge of absorption, by 0.7 eV on average, and was usually too wide.", "Coordinates of k are in the reciprocal axes of the conventional cell.", "The remaining notes are on the crystal's structure and ground state.", "Without a U, the gap in r²SCAN+rVV10 of a compound with moments on an open d shell can be several times too narrow.", "r²SCAN+rVV10 can choose the wrong magnetic order, or give one to a crystal that really has none."], "caution": "The crystal's structure or ground state is in some doubt; see the notes after the results.", "structure": {"cell": {"a": 7.701, "b": 7.515, "c": 7.814, "alpha": 115.39, "beta": 112.55, "gamma": 94.75}, "sites": [["N", "2i", 0.2792, 0.1092, 0.2619], ["H", "2i", 0.0479, 0.2386, 0.4658], ["H", "2i", 0.0732, 0.3771, 0.337], ["H", "2i", 0.1944, 0.6558, 0.2709], ["H", "2i", 0.2049, 0.4954, 0.6189], ["H", "2i", 0.2584, 0.7111, 0.0026], ["H", "2i", 0.2748, 0.9638, 0.6206], ["H", "2i", 0.2944, 0.8691, 0.8966], ["H", "2i", 0.4621, 0.5081, 0.2276], ["H", "2i", 0.4925, 0.7895, 0.0222], ["Cr", "1a", 0, 0, 0], ["C", "2i", 0.152, 0.3505, 0.4697], ["C", "2i", 0.3191, 0.2713, 0.4517], ["C", "2i", 0.3427, 0.7217, 0.4025], ["C", "2i", 0.3643, 0.8381, 0.0278], ["C", "2i", 0.3861, 0.8918, 0.5964], ["C", "2i", 0.4224, 0.0254, 0.238], ["C", "2i", 0.4923, 0.6406, 0.3777], ["Cl", "2i", 0.1129, 0.2069, 0.8883]], "relaxed_in": "r²SCAN+rVV10", "starting_structure": "a measured one from the Crystallography Open Database"}, "values": {"refractive_index_at_long_wavelengths": 1.72, "electronic_permittivity": 2.97, "refractive_index_at_589_nm": 1.75, "refractive_index_at_589_nm_by_polarisation": {"at 31° from b": 1.61, "at 50° from a": 1.82, "at 46° from a": 1.83}, "birefringence_at_long_wavelengths": 0.208, "birefringence_at_589_nm": 0.229, "abbe_number": 32, "onset_of_direct_absorption_at_1_per_μm_eV": 4.31, "onset_above_band_gap_eV": 0.43, "onset_of_direct_absorption_at_10_per_μm_eV": 4.5, "direct_absorption_at_589_nm_per_μm": 0, "efficiency_of_an_ideal_solar_cell_0.5_μm_thick_by_direct_absorption_percent": 0.0}, "ground_state": {"method": "r²SCAN+rVV10", "program": "dft", "energy_above_hull_meV_per_atom": 133, "magnetic_order": "ferromagnetic", "kind_of_order_is_decided_in_this_method": false}, "notes_on_the_results": {"notes": ["Every transition is moved up by 1.54 eV, which makes the least direct gap 3.99 eV, as in HSE06. The band gap in HSE06 is 3.88 eV, and without a phonon or the flip of a spin nothing is absorbed between the two.", "The transition across r²SCAN+rVV10's least direct gap, at the zone-boundary point k = (0, 0.5, 0), is forbidden or nearly so: its Kane energy 2|p|²/m is under 0.01 eV. The first transition at that point whose mean Kane energy is 1 eV or more lies 1.41 eV higher.", "Direct absorption that is under 1 per μm, but can still matter in a thick piece, begins at the least direct gap of 3.99 eV.", "Some polarisation reaches 1 per μm at 4.29 eV, and each has done so by 5.59 eV. But they don't all reach it at once until 5.85 eV.", "Up to 11 eV, the mean ε₂, smoothed by 0.1 eV, has peaks of 0.52 at 4.5 eV, 4.7 at 6.8 eV, 1.5 at 9.0 eV and 1.5 at 9.6 eV.", "The remaining notes are on the crystal's structure and ground state.", "Its volume ends 7% smaller than in the measured structure from which it began. The calculation leaves out thermal and zero-point expansion.", "The magnetic order is undecided, since the lowest states are too close to rank with confidence. The spins lie 7.5 Å or more apart and hardly couple, so they would be paramagnetic at all but the lowest temperatures.", "The gap depends on the order: in r²SCAN+rVV10 and on the same k-points, another state, with opposed spins and no net moment, has a gap that is 0.11 eV wider."]}, "run_times": {"this_property": ["HSE06 single point with band energies (37 atoms, 3×3×3 k-mesh, bands at 7 k-points, spin-polarised): 46 s on 16 vCPUs (AMD EPYC).", "r²SCAN+rVV10 single point with independent-particle optics (37 atoms, 144 k-points, 72-point k-mesh for the optics, 152 bands, k·p interpolation between the k-points, spin-polarised): 90 s on 16 vCPUs (AMD EPYC).", "r²SCAN+rVV10 single point with independent-particle optics (37 atoms, 144 k-points, 1 k-point for the optics, 53 empty bands, spin-polarised): 70 s on 16 vCPUs (AMD EPYC).", "Together these used 55 vCPU-minutes."]}}